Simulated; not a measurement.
{"material": "amorphous SiO₂/largely crystalline HfO₂ with an oxide layer of 75% Nb and 25% Th", "family": "dipole layers between amorphous silica and largely crystalline hafnia", "design": {"dopant": "Nb", "codopant": "Th", "share": 25}, "added_cations_1e14_per_cm2": {"Nb": 5.44, "Th": 1.81}, "method": "Learned potentials made this structure. NEP89 quenched the two films, and PET-MAD relaxed them, and then, with every mass set to 25 u, melted the middle of the stack at 5000 K, held it at 3200 K for 4.5 ps, cooled it to 1400 K in 9 ps and then to 100 K, and relaxed it. r²SCAN at 500 eV (PAW, Γ point, dipole correction) then relaxed it for up to 12 steps, towards 0.12 eV/Å. Atoms tagged 0 stayed where the potentials put them, and those tagged 2 moved as one body. The undoped stacks' and crystalline oxides' values were calculated beforehand in the DFT code, with the same PAW files. A threshold shift is the vacuum step of a blank, which is the same stack with a layer of HfO₂, less this stack's.", "check_against_measurements": "This method missed its check: for six elements, differences between mean shifts were 0.32 V off, where 0.25 was allowed and predicting no change gives 0.44. That supports a large change's direction, and not its size. The other quantities are unchecked. No measured shift was compared for Nb. No measured shift was compared for Th.", "limits": "There is no silicon channel, gate metal or fixed charge, and the layer was put at the interface by hand. The potentials have no explicit long-range electrostatics. PET-MAD's energies favour large dipoles more than r²SCAN's do, so it probably exaggerates differences between layers. The slab's free faces can set its gap. The melt's height is fixed by an assumed volume for each oxide, which the added thickness mostly repeats.", "note": "This is one small glass. Its step scatters from glass to glass by 0.6 to 1.2 V, depending on the layer, so only the mean of many is a prediction. A state's shares are as the DFT code divides it among the atoms, and another division would give other shares.", "zero_of_the_shifts": "The blank only adds HfO₂ to HfO₂, which should shift nothing, yet its vacuum step lies 0.26 ± 0.05 V from that of the stack with no layer, for an unknown cause. So the zero of these shifts is unsure by about that much, and those from the blank were mostly more negative than the measured ones. This layer's mean shift is negative from the blank and positive from the stack with no layer, so the calculation doesn't show which way it moves a threshold.", "threshold_shift_of_all_cells_V": {"mean": -0.131, "standard_error": 0.058, "cells": 126, "mean_from_the_stack_with_no_layer": 0.15}, "r2SCAN": {"vacuum_step_hafnia_less_silica_eV": -1.181, "slab_gap_eV": 2.409, "highest_filled_state_shares": {"Si": 0.0, "O": 0.93, "Hf": 0.07, "Th": 0.0, "Nb": 0.0}, "lowest_empty_state_shares": {"Si": 0.01, "O": 0.34, "Hf": 0.03, "Th": 0.02, "Nb": 0.6}, "threshold_shift_V": -0.513, "largest_force_left_eV_per_angstrom": 0.389, "dopants": {"Nb": {"effective_coordination_number": 5.01, "oxygen_bond_angstrom": 1.94, "share_of_its_oxygens_on_Si": 0.3, "share_of_its_oxygens_on_Hf": 0.56}, "Th": {"effective_coordination_number": 5.94, "oxygen_bond_angstrom": 2.326, "share_of_its_oxygens_on_Si": 0.33, "share_of_its_oxygens_on_Hf": 0.42}}, "Si_O_Si_bridges": 41, "oxygens_on_one_Si": 14, "O_O_bonds": 0}, "structure_from_the_learned_potentials": {"cell_angstrom": [10.5, 10.5, 30.0], "elements": "Si O O O O O Si O O O O O Si Si O Si O O O Si O O O Si O Si Si Si O O Si Si O Si Si Si O O O Si Si O Si O O Si O O O O O Si O Si O O O O Si O Si O Si O O O O O O O O O O O O O O O Hf Hf O O O O O Hf Hf Hf Hf O O O O O O O Hf O Hf Hf O Hf O Hf Hf O O O O O Hf O O O O O O Hf O O O Hf O O Hf Hf O Hf O O Hf O Hf Hf O Hf O O O O O O Hf Hf Th O O O O O Nb O O O Nb O O O O O Nb O Nb O Nb Th O Nb O O O", "tags": "110111110011111110000100100001110110001000001000001010101010001011100111111222121221212111212211212222212221112112122112121111122212212211122211111111111111111111111111111", "positions_angstrom": [[2.134, 2.087, 13.028], [3.194, 0.986, 12.383], [5.498, 1.942, 7.911], [1.851, 9.978, 16.568], [0.624, 1.71, 12.742], [4.84, 6.827, 9.912], [3.506, 5.96, 9.68], [3.994, 1.408, 9.985], [8.62, 5.064, 6.811], [3.021, 6.167, 8.117], [5.633, 0.375, 12.052], [1.127, 6.882, 14.809], [5.246, 8.209, 10.644], [9.716, 1.58, 11.92], [9.454, 4.567, 14.17], [8.76, 6.159, 10.839], [8.065, 5.158, 11.897], [2.45, 4.68, 5.908], [6.457, 4.384, 8.14], [3.416, 8.642, 6.372], [3.221, 0.674, 7.551], [8.221, 5.896, 9.349], [1.993, 8.897, 7.168], [6.089, 3.212, 7.088], [1.212, 5.668, 18.95], [8.752, 9.887, 7.433], [2.376, 6.126, 6.602], [6.188, 8.374, 7.923], [5.011, 3.895, 6.085], [3.95, 8.992, 11.257], [4.018, 4.131, 11.933], [4.529, 1.412, 11.501], [9.232, 0.253, 6.134], [0.946, 7.074, 10.709], [2.945, 9.352, 17.58], [0.744, 7.982, 7.694], [3.233, 3.182, 7.904], [9.786, 8.64, 7.606], [2.415, 6.44, 10.769], [7.53, 5.58, 7.927], [8.826, 3.444, 6.712], [0.48, 1.343, 7.751], [0.002, 1.269, 6.191], [3.533, 9.895, 5.342], [0.884, 7.821, 9.298], [3.462, 3.5, 6.304], [7.404, 2.807, 6.241], [4.726, 8.61, 7.305], [8.807, 0.345, 8.752], [3.287, 2.171, 5.397], [10.373, 5.88, 10.819], [3.953, 1.818, 8.452], [9.051, 0.15, 12.176], [2.821, 0.724, 5.944], [5.048, 2.873, 11.912], [9.991, 2.781, 5.784], [6.925, 4.152, 13.991], [9.069, 2.975, 8.254], [8.299, 4.133, 13.122], [6.768, 6.92, 7.505], [9.789, 1.638, 8.811], [0.836, 6.633, 6.764], [5.505, 4.787, 14.414], [7.237, 9.408, 7.259], [9.248, 1.913, 16.515], [10.163, 1.86, 10.364], [6.739, 8.766, 17.338], [3.229, 7.18, 5.691], [1.272, 0.677, 5.43], [0.804, 8.061, 12.019], [8.69, 2.707, 12.481], [6.162, 8.852, 9.483], [9.422, 8.339, 18.112], [8.841, 9.256, 20.872], [8.68, 1.89, 20.99], [10.06, 5.344, 24.609], [2.002, 5.35, 24.648], [7.57, 3.602, 22.84], [7.068, 1.65, 18.257], [0.854, 0.095, 24.229], [0.506, 7.668, 20.343], [10.097, 3.594, 22.652], [2.004, 8.844, 24.648], [8.876, 7.358, 14.667], [4.804, 5.356, 24.59], [2.334, 7.151, 20.086], [3.435, 8.849, 23.114], [7.853, 3.724, 20.528], [2.323, 4.441, 17.778], [2.915, 5.931, 16.61], [4.806, 1.856, 24.592], [7.602, 7.047, 19.619], [10.096, 7.096, 22.652], [4.845, 7.101, 22.632], [0.654, 2.814, 18.472], [8.297, 3.357, 18.576], [8.688, 5.352, 23.136], [4.634, 5.153, 13.049], [8.687, 1.852, 23.136], [0.855, 7.097, 24.231], [7.573, 7.104, 22.841], [6.095, 0.104, 24.224], [4.804, 8.854, 24.588], [4.579, 6.631, 17.172], [0.856, 3.596, 24.231], [2.316, 0.096, 22.83], [4.844, 3.599, 22.636], [3.36, 10.494, 18.776], [2.627, 3.427, 19.612], [6.254, 4.944, 20.791], [6.097, 3.603, 24.223], [9.065, 5.235, 20.757], [6.186, 8.88, 20.871], [7.244, 5.354, 24.653], [3.808, 1.652, 20.788], [2.319, 3.599, 22.834], [10.06, 8.852, 24.608], [9.915, 0.369, 20.494], [6.022, 8.181, 12.084], [2.006, 1.846, 24.648], [4.379, 4.743, 18.361], [6.097, 7.104, 24.221], [4.768, 7.24, 19.105], [6.138, 2.684, 19.681], [4.508, 3.824, 20.248], [7.57, 9.022, 19.266], [1.15, 1.466, 20.952], [3.436, 1.849, 23.116], [7.247, 1.855, 24.658], [7.569, 0.106, 22.842], [4.693, 10.265, 20.502], [7.244, 8.855, 24.654], [3.435, 5.351, 23.116], [5.781, 6.901, 20.713], [2.316, 7.099, 22.829], [8.687, 8.855, 23.135], [8.6, 0.362, 18.673], [9.338, 5.478, 17.357], [2.425, 2.002, 14.622], [4.843, 0.102, 22.635], [10.064, 1.846, 24.605], [10.095, 0.092, 22.649], [9.73, 6.597, 19.285], [9.96, 5.935, 15.45], [10.088, 10.094, 16.85], [2.576, 3.544, 12.444], [5.585, 5.925, 15.54], [4.724, 3.487, 15.111], [8.581, 7.664, 11.357], [0.766, 4.246, 16.284], [9.879, 3.426, 17.337], [3.098, 2.349, 17.263], [0.679, 0.266, 18.847], [3.624, 5.597, 20.968], [2.112, 1.574, 19.447], [4.253, 8.779, 16.752], [3.077, 8.865, 13.839], [4.632, 0.32, 14.752], [0.044, 9.563, 14.459], [3.405, 8.776, 20.987], [4.695, 9.473, 13.043], [6.143, 0.129, 19.166], [3.98, 1.916, 15.702], [7.888, 10.209, 15.425], [6.165, 9.843, 15.97], [8.226, 8.862, 13.167], [2.363, 8.075, 18.343], [1.281, 8.394, 13.814], [3.905, 4.529, 10.354], [5.994, 8.793, 14.338], [5.823, 1.245, 16.714]]}, "structure_after_r2SCAN": {"cell_angstrom": [10.5, 10.5, 30.0], "elements": "Si O O O O O Si O O O O O Si Si O Si O O O Si O O O Si O Si Si Si O O Si Si O Si Si Si O O O Si Si O Si O O Si O O O O O Si O Si O O O O Si O Si O Si O O O O O O O O O O O O O O O Hf Hf O O O O O Hf Hf Hf Hf O O O O O O O Hf O Hf Hf O Hf O Hf Hf O O O O O Hf O O O O O O Hf O O O Hf O O Hf Hf O Hf O O Hf O Hf Hf O Hf O O O O O O Hf Hf Th O O O O O Nb O O O Nb O O O O O Nb O Nb O Nb Th O Nb O O O", "tags": "110111110011111110000100100001110110001000001000001010101010001011100111111222121221212111212211212222212221112112122112121111122212212211122211111111111111111111111111111", "positions_angstrom": [[2.016, 1.961, 12.922], [3.062, 0.857, 12.272], [5.498, 1.942, 7.911], [1.747, 9.515, 15.949], [0.503, 1.544, 12.719], [4.882, 6.689, 9.897], [3.487, 5.915, 9.662], [3.99, 1.308, 9.947], [8.62, 5.064, 6.811], [3.021, 6.167, 8.117], [5.556, 0.322, 12.113], [0.975, 6.89, 14.778], [5.252, 8.085, 10.61], [9.646, 1.505, 11.83], [9.185, 4.483, 14.222], [8.813, 6.125, 10.802], [8.09, 5.136, 11.848], [2.45, 4.68, 5.908], [6.457, 4.384, 8.14], [3.416, 8.642, 6.372], [3.221, 0.674, 7.551], [8.29, 5.854, 9.314], [1.993, 8.897, 7.168], [6.089, 3.212, 7.088], [1.202, 5.501, 18.653], [8.752, 9.887, 7.433], [2.376, 6.126, 6.602], [6.188, 8.374, 7.923], [5.011, 3.895, 6.085], [3.986, 8.93, 11.172], [3.837, 4.028, 11.819], [4.443, 1.3, 11.482], [9.232, 0.253, 6.134], [0.989, 7.115, 10.746], [2.754, 9.087, 17.174], [0.744, 7.982, 7.694], [3.233, 3.182, 7.904], [9.786, 8.64, 7.606], [2.458, 6.473, 10.769], [7.53, 5.58, 7.927], [8.826, 3.444, 6.712], [0.48, 1.343, 7.751], [0.002, 1.269, 6.191], [3.533, 9.895, 5.342], [0.882, 7.823, 9.307], [3.462, 3.5, 6.304], [7.404, 2.807, 6.241], [4.726, 8.61, 7.305], [8.807, 0.345, 8.752], [3.287, 2.171, 5.397], [10.428, 5.897, 10.861], [3.953, 1.818, 8.452], [8.898, 0.111, 11.981], [2.821, 0.724, 5.944], [4.881, 2.788, 11.874], [9.991, 2.781, 5.784], [6.724, 3.886, 13.675], [9.069, 2.975, 8.254], [8.185, 4.039, 13.019], [6.768, 6.92, 7.505], [9.789, 1.638, 8.811], [0.836, 6.633, 6.764], [5.381, 4.633, 14.151], [7.237, 9.408, 7.259], [9.086, 1.742, 16.322], [10.203, 1.865, 10.338], [6.457, 8.038, 16.986], [3.229, 7.18, 5.691], [1.272, 0.677, 5.43], [0.856, 8.066, 12.083], [8.658, 2.656, 12.374], [6.175, 8.782, 9.492], [9.331, 8.092, 17.76], [8.788, 8.928, 20.458], [8.716, 1.627, 20.579], [10.044, 5.096, 24.174], [1.987, 5.102, 24.213], [7.555, 3.354, 22.405], [7.168, 1.446, 17.743], [0.839, -0.154, 23.794], [0.53, 7.53, 20.047], [10.081, 3.346, 22.217], [1.988, 8.595, 24.214], [8.74, 7.37, 14.627], [4.788, 5.108, 24.155], [2.342, 6.956, 19.725], [3.419, 8.601, 22.679], [7.833, 3.439, 20.133], [2.323, 4.351, 17.426], [3.014, 5.868, 16.399], [4.79, 1.607, 24.157], [7.532, 6.764, 19.27], [10.081, 6.848, 22.217], [4.83, 6.853, 22.197], [0.489, 2.668, 18.235], [8.165, 3.231, 18.165], [8.672, 5.104, 22.701], [4.462, 5.106, 12.864], [8.671, 1.604, 22.701], [0.839, 6.848, 23.796], [7.557, 6.856, 22.406], [6.08, -0.144, 23.789], [4.789, 8.605, 24.153], [4.786, 6.385, 16.924], [0.84, 3.347, 23.796], [2.301, -0.152, 22.396], [4.829, 3.351, 22.201], [3.245, 10.31, 18.249], [2.599, 3.269, 19.248], [6.234, 4.661, 20.341], [6.081, 3.355, 23.788], [9.022, 4.979, 20.404], [6.121, 8.69, 20.348], [7.229, 5.106, 24.218], [3.77, 1.398, 20.317], [2.303, 3.351, 22.399], [10.044, 8.604, 24.173], [9.891, 0.054, 20.095], [5.998, 8.024, 12.064], [1.991, 1.597, 24.213], [4.51, 4.475, 17.974], [6.081, 6.855, 23.786], [4.542, 7.025, 18.859], [6.173, 2.226, 19.327], [4.532, 3.534, 19.824], [7.508, 8.707, 18.774], [1.11, 1.222, 20.548], [3.42, 1.6, 22.682], [7.232, 1.607, 24.223], [7.553, -0.143, 22.407], [4.651, 10.034, 19.948], [7.229, 8.607, 24.219], [3.419, 5.103, 22.681], [5.756, 6.636, 20.334], [2.3, 6.851, 22.394], [8.671, 8.606, 22.7], [8.525, 0.086, 18.437], [9.296, 5.331, 17.216], [2.314, 1.851, 14.492], [4.828, -0.146, 22.2], [10.049, 1.598, 24.17], [10.079, -0.156, 22.214], [9.724, 6.427, 19.08], [9.782, 5.938, 15.36], [9.934, 9.923, 16.535], [2.399, 3.424, 12.315], [5.675, 5.763, 15.23], [4.516, 3.425, 14.879], [8.571, 7.639, 11.258], [0.735, 4.169, 16.038], [9.835, 3.31, 17.029], [2.892, 2.201, 17.024], [0.636, 0.107, 18.376], [3.638, 5.318, 20.571], [2.054, 1.42, 19.047], [4.132, 8.51, 16.508], [3.137, 8.504, 13.695], [4.4, 0.068, 14.755], [-0.201, 9.55, 14.222], [3.355, 8.661, 20.556], [4.669, 9.316, 13.01], [6.011, -0.308, 18.268], [3.914, 1.81, 15.539], [7.661, 10.106, 15.889], [5.862, 9.612, 16.078], [8.162, 8.819, 13.019], [2.085, 7.958, 18.035], [1.276, 8.439, 13.918], [3.751, 4.425, 10.247], [6.052, 8.806, 14.287], [5.667, 1.328, 16.413]]}, "run_times": ["melt and quench of 2 cells with the learned potential PET-MAD, 64 runs (171 atoms): 2,318 to 5,538 s each on 4 vCPUs (AMD EPYC, Intel Xeon).", "r²SCAN relaxation, 128 runs (171 atoms): 137 to 704 s each on 16 vCPUs (AMD EPYC, Intel Xeon).", "HSE06 single point, 4 runs (171 atoms): 494 to 1,164 s each on 16 vCPUs (AMD EPYC, Intel Xeon)."]}